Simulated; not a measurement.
{"film": "amorphous In–Ga oxide (In:Ga = 2:1)", "defect": "one added H", "method": "Plane-wave PAW DFT in VASP 6.6.1, with the potentials In_d, Ga_d_GW, Zn, O and H, at 450 eV, in a periodic amorphous cell of about 72 metal atoms, made self-consistent at the one k-point (¼, ¼, ¼). Each run begins with a rough one in PBEsol, which in a charged cell gives a BRMIX warning, as it starts from neutral atoms. Every run is a single point at a structure that r²SCAN relaxed in our DFT code, in a cell that a learned potential had quenched. A defect's structure is a minimum from a search about one site. It needn't be the lowest there, nor its charge the stable one. The cell has one defect for about 100 O, and a uniform background cancels any charge. Its O are matched to the perfect film's by the least movement, which also names any vacant site, and a distance from the defect is from the nearest of that site and its H. The O K edge is the absorption of X-rays by one O's 1s electron, in the dipole approximation, as the mean of three polarisations. The cell is made self-consistent, without spin, with a whole 1s electron or half of one taken from that O and from the cell, in the meta-GGA r²SCAN or LAK. With that density held, the empty levels are found at four special k-points. A line's energy is its level, plus the cost in total energy of the whole hole in the same functional, plus one constant for each method, which puts crystalline ZnO's highest peak at 537.6 eV, the median of seven published spectra, which span 1.1 eV. Lines are Gaussians, 1 eV wide at half height, and there are no vibrations or excitations of a second electron. Everything is for 528 to 548 eV. The edge is where the cross-section first reaches 0.25 Mb, the mean energy is weighted by it, and a peak is a maximum that stands out by 3% of the highest. An initial-state shift is the depth of r²SCAN's 1s level with no hole, less the mean in the perfect cell. For that, the levels of the half of the atoms that lie furthest from the defect are aligned with the perfect cell's. The O is the hydroxyl's, or at a vacancy the one within 4 Å whose level the vacancy changes most, up or down. It's compared with the O at the same site of the perfect film. A film's spectrum would be the mean over all its O. The initial-state shifts aren't corrected for the charged defect's periodic images or background. In, Ga and Zn count as bonded to O within 2.65, 2.35 and 2.5 Å, and to H within 2.45, 2.2 and 2.25, and H to O within 1.3.", "film's_making": "The film is modelled by 8 cubic, periodic and stoichiometric cells of 180 atoms, with no surface and no hydrogen of their own. A learned potential cooled each from a melt, at 10 K/ps from 1,900 to 700 K, at no pressure. r²SCAN relaxed the cells to zero pressure, though a cube keeps a shear stress of about 1 GPa, and aged them: it put a vacancy (neutral, and +2) or a proton at each O, or a hydride beside each metal atom, relaxed, undid that and relaxed again, and kept any form that was over 0.04 eV lower with no O–O or metal–metal bond. A wider search can still find lower ones. A sputtered or ALD film isn't made so, and its structure may differ.", "known_errors": "At three sites in r²SCAN with a whole hole, a 3×3×3 mesh in place of the four k-points changed the cross-section by 1% on average, and moved the edge and peaks by at most 0.1 eV, though a faint peak can come or go. No larger cell was tried, and no second code has repeated a spectrum.", "lab_check": "Six measured peaks of crystalline β-Ga₂O₃, In₂O₃ and Mg(OH)₂ were compared with our nearest ones. On the scale that we had fixed beforehand, from the highest peaks of ZnO and MgO, r²SCAN's with a whole hole were 1.0 eV off on average, or 30% of the peaks' spacing, which misses our bar of 15%. That matched different peaks of MgO, so after seeing the spectra we set the scale here on ZnO alone. On it the miss is 0.5 eV (15%) with a whole hole in either functional, which is no fresh test. Half a hole does as well on the oxides, but gives no separate first peak in the hydroxide. The heights weren't checked, and we found no measured spectrum of a film like these or of a defect.", "series": "O K edges: added H atoms in amorphous In–Ga oxide (In:Ga = 2:1)", "cell": {"name": "cell 2, site 149", "atoms_with_no_defect": "In48 Ga24 O108", "side_Å": 13.15, "film's_density_g/cm³": 6.44}, "charge": "+1", "hydrogen_is": "a hydroxyl", "atoms_within_4_Å_of_the_defect_or_described_below,_by_their_numbers_in_this_cell,_xyz_in_Å": "H 180: 0.00 0.00 0.00; O 96: -0.48 -0.60 -0.66; O 137: 0.34 0.89 1.26; In 18: -1.86 -1.17 0.92; In 24: -1.66 0.82 -1.84; O 145: -0.08 -1.80 1.92; In 0: 1.75 2.04 0.24; In 20: 1.04 -1.21 -2.19; O 98: -0.21 2.35 -1.36; Ga 56: -1.14 1.50 2.24; O 168: 2.35 0.70 -1.71; O 149: 2.08 -2.10 -0.54; In 44: 1.40 -0.44 2.65; O 127: -2.11 2.23 0.75; O 155: -3.19 0.20 -0.44; O 108: 3.00 0.40 1.21; O 77: 0.07 0.29 -3.25; O 147: -2.76 0.32 2.22; In 34: 1.13 -3.28 0.99; O 152: -0.34 0.51 3.72; In 5: 3.70 -0.79 -0.40; In 45: 1.06 2.21 -2.98; O 134: -2.89 -2.56 -0.38; O 80: -0.55 -2.55 -3.02", "O": "atom 96", "is": "a hydroxyl's O", "neighbours_(and_how_many_O_each_metal_has)": "In at 2.17 Å (6 O), In at 2.19 Å (6 O), In at 2.24 Å (6 O); H at 1.013 Å", "from_the_defect_Å": 1.01, "in_the_perfect_film": "In at 2.05 Å (6 O), In at 2.08 Å (6 O), In at 2.10 Å (6 O)", "moved_from_there_Å": 0.29, "initial-state_shift_in_r²SCAN_eV": 0.78, "of_which_the_change_from_the_perfect_film_eV": 1.59, "absorption_in_the_perfect_film": {"cross-section_in_Mb_at_every_0.5_eV_from_528_eV": {"r²SCAN, whole hole": "0.00 0.00 0.00 0.00 0.02 0.06 0.16 0.35 0.63 0.81 0.78 0.58 0.41 0.42 0.53 0.68 0.76 0.78 0.76 0.74 0.77 0.77 0.69 0.62 0.61 0.59 0.58 0.55 0.52 0.50 0.47 0.37 0.31 0.31 0.34 0.34 0.32 0.30 0.29 0.27 0.27", "r²SCAN, half a hole": "0.00 0.00 0.00 0.02 0.05 0.11 0.21 0.39 0.62 0.80 0.81 0.60 0.46 0.48 0.61 0.74 0.81 0.81 0.78 0.83 0.92 0.92 0.83 0.76 0.74 0.75 0.76 0.72 0.69 0.68 0.58 0.45 0.41 0.40 0.40 0.38 0.36 0.34 0.32 0.31 0.32", "LAK, whole hole": "0.00 0.00 0.00 0.00 0.02 0.07 0.17 0.35 0.60 0.76 0.73 0.57 0.44 0.47 0.56 0.69 0.75 0.74 0.70 0.69 0.73 0.74 0.68 0.62 0.59 0.57 0.55 0.53 0.50 0.49 0.47 0.38 0.32 0.32 0.34 0.33 0.31 0.29 0.28 0.26 0.26"}, "peaks_in_eV_(and_Mb)": {"r²SCAN, whole hole": "532.6 (0.82), 536.4 (0.78), 538.2 (0.78), 545.2 (0.34)", "r²SCAN, half a hole": "532.7 (0.84), 536.2 (0.82), 538.2 (0.94)", "LAK, whole hole": "532.6 (0.77), 536.1 (0.75), 538.3 (0.74), 545.1 (0.34)"}, "edge_eV": {"r²SCAN, whole hole": 531.27, "r²SCAN, half a hole": 531.15, "LAK, whole hole": 531.27}, "mean_energy_eV": {"r²SCAN, whole hole": 538.47, "r²SCAN, half a hole": 538.69, "LAK, whole hole": 538.47}}, "absorption_with_the_defect": {"cross-section_in_Mb_at_every_0.5_eV_from_528_eV": {"r²SCAN, whole hole": "0.00 0.00 0.00 0.00 0.00 0.00 0.00 0.00 0.02 0.05 0.15 0.35 0.60 0.71 0.66 0.55 0.47 0.58 0.87 1.09 1.16 1.14 1.04 1.09 1.20 1.17 1.00 0.83 0.73 0.63 0.54 0.45 0.40 0.35 0.27 0.21 0.23 0.28 0.29 0.26 0.24", "r²SCAN, half a hole": "0.00 0.00 0.00 0.00 0.00 0.00 0.00 0.01 0.04 0.09 0.19 0.37 0.57 0.68 0.63 0.47 0.40 0.53 0.71 0.82 0.92 0.93 0.89 1.00 1.12 1.21 1.25 1.31 1.32 1.19 1.00 0.81 0.66 0.48 0.32 0.29 0.33 0.36 0.34 0.30 0.29", "LAK, whole hole": "0.00 0.00 0.00 0.00 0.00 0.00 0.00 0.00 0.01 0.04 0.13 0.29 0.52 0.67 0.65 0.59 0.53 0.62 0.84 1.07 1.17 1.13 1.01 1.02 1.13 1.14 0.99 0.83 0.72 0.63 0.53 0.45 0.40 0.36 0.30 0.23 0.23 0.28 0.29 0.25 0.23"}, "peaks_in_eV_(and_Mb)": {"r²SCAN, whole hole": "534.5 (0.71), 538.1 (1.17), 540.1 (1.21), 546.8 (0.30)", "r²SCAN, half a hole": "534.6 (0.68), 538.2 (0.95), 541.8 (1.33), 546.5 (0.36)", "LAK, whole hole": "534.6 (0.67), 538.1 (1.18), 540.3 (1.15), 546.8 (0.29)"}, "edge_eV": {"r²SCAN, whole hole": 533.28, "r²SCAN, half a hole": 533.19, "LAK, whole hole": 533.4}, "mean_energy_eV": {"r²SCAN, whole hole": 539.54, "r²SCAN, half a hole": 540.18, "LAK, whole hole": 539.59}}, "change_from_the_perfect_film_eV": {"edge": {"r²SCAN, whole hole": 2.01, "r²SCAN, half a hole": 2.04, "LAK, whole hole": 2.13}, "mean energy": {"r²SCAN, whole hole": 1.07, "r²SCAN, half a hole": 1.49, "LAK, whole hole": 1.12}}, "run_times": ["r²SCAN ground state, with core levels and field gradients, in VASP, 2 runs (180 to 181 atoms): 667 to 943 s each on 16 vCPUs (AMD EPYC, Intel Xeon).", "r²SCAN single point with a core hole, and its absorption at that density, in VASP, 2 runs (180 to 181 atoms): 2,296 to 2,501 s each on 16 vCPUs (AMD EPYC, Intel Xeon).", "r²SCAN single point with half a core hole, and its absorption at that density, in VASP, 2 runs (180 to 181 atoms): 2,262 to 2,485 s each on 16 vCPUs (AMD EPYC).", "LAK single point with a core hole, and its absorption at that density, in VASP, 2 runs (180 to 181 atoms): 2,343 to 2,483 s each on 16 vCPUs (Intel Xeon).", "LAK ground state, with core levels and field gradients, in VASP, 2 runs (180 to 181 atoms): 715 to 890 s each on 16 vCPUs (Intel Xeon)."]}